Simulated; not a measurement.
{"fragment": "IrH(PF3)2", "formula": "IrP2HF6", "face": "Ir(111)", "about": "Part of a network of reactions for the thermal atomic layer deposition of Ir on itself. The slab was cut from the crystal at rev-vdW-DF2's lattice (a = 3.859 Å), and is 11.1 Å thick, with its lowest 67% of atoms held. In rev-vdW-DF2's tests of this slab with Cl, CO and an adatom, a finer k-mesh than the energies' moved an energy of adsorption by up to 0.02 eV (1.0%), a wider cell (where the site was the same) by 0.05 eV (2.3%), and more held layers by 0.06 eV (2.9%), where the percentages are of those energies' mean size.", "method": "Plane-wave PAW DFT. rev-vdW-DF2 made the structures and vibrations, from starts that learned potentials proposed, and r²SCAN+rVV10, optB88-vdW and RPBE are single points on those structures. optB88-vdW is close kin to rev-vdW-DF2, so their agreement shows little, and RPBE has no dispersion, so it binds large fragments too weakly. A star marks what is adsorbed. Each fragment is alone in its cell on a clean face, where a film that grows is crowded and rough. Energies are electronic, with no zero-point energy unless they say so. The slab is Ir96, with its lowest 64 atoms held, in a cell of 1.03 nm² by 30 Å, with a dipole correction. Its k-mesh is 2×2 shifted for structures and 3×3 shifted for energies, which are extrapolated from a Gaussian smearing of 0.2 eV. Each energy had a search for lower electronic states. rev-vdW-DF2's also tested for a magnet, and the other methods have spin only where it found one. Free molecules and solids were relaxed in rev-vdW-DF2 too, in cells and meshes of their own, and each method has one cutoff for them and the slab. Atoms count as bonded within 1.22 times the sum of their covalent radii plus 0.1 Å, and hollows of different stacking aren't told apart. Wavenumbers are with the slab held still, so by the reduced mass the stretch of a bond to one of its atoms is too low, by up to about half where that atom is much the lighter.", "search": "The learned potential PET-MAD relaxed 112 starts, which were made by docking it at random sites. It then tried 96 changes to the lowest. Another learned potential relaxed 144 more starts. DFT relaxed 5 of the proposed structures.", "known_errors": ["Against 9 binding energies of H, O and small molecules on Ru, Rh and Ir, derived from measurements, the mean absolute error was 0.33 eV (29% of the mean size) in rev-vdW-DF2, 0.49 (43%) in r²SCAN+rVV10, 0.33 (29%) in optB88-vdW and 0.29 (25%) in RPBE. In rev-vdW-DF2, all of them were too strong. RPBE's error is mostly that of NH₃ and two alkanes, which it binds too weakly or not at all. In rev-vdW-DF2, 7 differences between them of over 0.2 eV (0.61 on average) were 25% off, and 100% had the right sign. So rev-vdW-DF2 missed our pass mark (0.2 eV and 25%, with differences under 50% off and 85% right in sign). Trends between faces are barely tested. No measured case had a halogen, a precursor or a large ligand, or was on Mo or a compound.", "In all 26 whole reactions that were checked against tabulated enthalpies (of metal halides, carbonyls and RuO₄), all four methods put the way from the gaseous precursor to the film too far uphill, by a mean 1.6 to 1.9 eV a molecule (47% to 57% of the mean size). Their spread doesn't show this error, and how it's shared among the steps is unknown.", "A random 75 early fragments were searched again, about three times as hard and from another seed. In rev-vdW-DF2 that found a state over 0.1 eV lower (3% of a mean formation energy) in 6 of them, by at most 0.8 eV. The larger ones among them had had about 50 to 65 starts on PET-MAD, where later ones have 112."], "first_starts_that_became_something_else_on_PET-MAD": {"IrH(PF2)(PF3)* + F*": 25, "Ir(PF3)2* + H*": 13, "IrH(PF2)F(PF3)*": 8, "IrH(PF2)2* + 2 F*": 3, "others": 11}, "formation_energy_eV": {"reaction": "Ir(solid) + 6 HF(g) + 2 PH3(g) → IrH(PF3)2* + 5.5 H2(g)", "rev-vdW-DF2": -5.42, "r²SCAN+rVV10": -6.32, "optB88-vdW": -5.75, "RPBE": -3.7, "range": "2.62 eV, 49% of their mean size (0.90 eV without RPBE)", "signs": "agree"}, "in_rev-vdW-DF2": {"bonded": "Ir to 3 Ir; H to 1 Ir", "bonds_to_the_slab_Å": {"Ir1–Ir(s)": [2.6, 2.6, 2.9], "H10–Ir(s)": [1.89]}, "own_bonds_Å": {"Ir1–P3": 2.19, "F2–P3": 1.57, "P3–F4": 1.57, "P3–F5": 1.58, "Ir1–P7": 2.19, "F6–P7": 1.57, "P7–F8": 1.57, "P7–F9": 1.58, "Ir1–H10": 1.7}, "bader_charge_e": 0.04, "bader_charges_e": {"Ir1": -0.09, "F2": -0.8, "P3": 2.48, "F4": -0.79, "F5": -0.8, "F6": -0.79, "P7": 2.48, "F8": -0.8, "F9": -0.8}, "work_function_eV": {"clean": 5.75, "with_it": 5.75}, "d_band_centre_of_the_bonded_atoms_when_clean_eV": -2.13, "largest_move_of_a_slab_atom_Å": 0.09, "wavenumbers_cm-1": "22 25 30 32 37 60 67 73 124 193 197 213 219 248 261 350 352 357 362 491 507 523 676 804 827 832 834 843 875 1481", "poses_and_their_eV_above_it_on_the_structures_mesh": [["Ir to 3 Ir; H to 1 Ir", 0.0], ["Ir to 3 Ir", 0.01], ["Ir to 3 Ir; H to 1 Ir", 0.03]], "structure_Å": "Ir1 0.00 0.00 2.15; F2 -2.43 -1.62 3.57; P3 -0.87 -1.44 3.56; F4 -0.65 -1.29 5.11; F5 -0.46 -2.96 3.42; F6 0.80 1.20 5.11; P7 0.82 1.47 3.56; F8 0.21 2.92 3.57; F9 2.34 1.86 3.43; H10 1.46 -0.85 1.95; Ir(s) -1.02 -1.06 0.01; Ir(s) 0.41 1.41 0.01; Ir(s) 1.77 -1.02 0.09"}, "doubts": ["Some of these results are doubtful; see the notes after them."], "notes_on_the_results": {"doubts": ["In DFT 1 of its 5 starts didn't stay whole, and the lowest of those became IrH(PF3)* + PF3*, so this minimum may be a high and short-lived one, whose energy is no guide to how strongly the face binds it."]}, "run_times": ["a search for a fragment's poses with the learned potential PET-MAD (106 atoms): 914 s on 16 vCPUs (AMD EPYC).", "relaxations with a learned potential, and not DFT (106 atoms): 32 s on one shared H100.", "rev-vdW-DF2 relaxation of a slab, 6 runs (96 to 106 atoms): 58 to 706 s each on 16 vCPUs (AMD EPYC).", "rev-vdW-DF2 single point on a slab, with a search for lower electronic states, 3 runs (96 to 106 atoms): 37 to 718 s each on 16 vCPUs (AMD EPYC).", "r²SCAN+rVV10 single point on a slab, with a search for lower electronic states, 2 runs (96 to 106 atoms): 276 to 353 s each on 16 vCPUs (AMD EPYC).", "optB88-vdW single point on a slab, with a search for lower electronic states, 2 runs (96 to 106 atoms): 70 to 121 s each on 16 vCPUs (AMD EPYC).", "RPBE single point on a slab, with a search for lower electronic states, 2 runs (96 to 106 atoms): 52 to 110 s each on 16 vCPUs (AMD EPYC).", "rev-vdW-DF2 force constants of an adsorbate by finite differences in the DFT code, 2 runs (106 atoms): 1,189 to 1,340 s each on 16 vCPUs (AMD EPYC)."]}